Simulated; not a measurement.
{"formula": "NaZnGaF6", "space_group": "P-31c", "property": "effective masses", "method": {"name": "r²SCAN without spin–orbit coupling or phonons, as the bare bands' conductivity masses, averaged over each edge's carriers at 300 K", "program": "The DFT code and BoltzTraP2 26.3.1", "known_error": "We have no test on bands as narrow as its holes', whose masses depend strongly on the functional, and whose real carriers often hop as small polarons, while in our tests the electrons' masses of 12 semiconductors were 8% off HSE06's."}, "notes": ["A carrier's mass is the harmonic mean over directions.", "The distance to the next band is the least at one k-point, among the states within 0.1 eV of the edge.", "Values are capped at 50 mₑ. A heavier mass is only rough, and the interpolation's noise can make it far too light.", "Coordinates of k are in the reciprocal axes of the conventional cell.", "The remaining notes are on the crystal's structure and ground state.", "The gap of a halide in r²SCAN is typically 25 to 35% too narrow, by our tests."], "structure": {"cell": {"a": 5.196, "c": 9.619}, "sites": [["Na", "2b", 0, 0, 0], ["Zn", "2c", "1/3", "2/3", 0.25], ["Ga", "2d", "2/3", "1/3", 0.25], ["F", "12i", 0.0196, 0.3726, 0.6409]], "relaxed_in": "r²SCAN", "starting_structure": "a calculated one from the Alexandria database"}, "values": {"electron_mass_mₑ": 0.57, "electron_masses_by_direction_mₑ": {"in the ab plane": 0.54, "along c": 0.65}, "electron_density_of_states_mass_mₑ": 0.57, "effective_density_of_conduction_states_at_300_K_per_cm3": 1.1e+19, "conduction_bottom_at": "Γ", "distance_to_the_next_conduction_band_eV": 1.07, "hole_mass_mₑ": 25, "hole_masses_by_direction_mₑ": {"in the ab plane": 17, "along c": "over 50"}, "hole_density_of_states_mass_mₑ": 36, "effective_density_of_valence_states_at_300_K_per_cm3": 5.3e+21, "valence_top_at": "near k = (0.34, 0.32, 0.44)", "distance_to_the_next_valence_band_eV": 0.0}, "ground_state": {"method": "r²SCAN", "program": "dft", "energy_above_hull_meV_per_atom": 0, "magnetic_order": "none"}, "notes_on_the_results": {"notes": ["Holes, whose edge lies at a point near k = (0.34, 0.32, 0.44): 17.4 mₑ in the ab plane and 180 along c, with a harmonic mean of 24.9. Their density-of-states mass, with all bands and valleys, is 35.5 mₑ. At the edge's own wavevector, the next band lies 0.04 eV lower. Among the states within 0.1 eV of the edge, that vertical distance falls to zero."]}, "run_times": {"this_property": ["r²SCAN single point with band energies, 3 runs (18 atoms, 48 k-points): from 6 s (bands at 1 k-point) to 12 s (bands at 32 k-points) on 4 vCPUs (AMD EPYC), summing to 29 s.", "r²SCAN single point with band energies, 3 runs (18 atoms, 48 k-points): from 7 s (bands at 69 k-points) to 19 s (bands at 320 k-points) on 16 vCPUs (AMD EPYC), summing to 41 s.", "BoltzTraP2, band interpolation and Boltzmann transport (18 atoms, 5 bands, 109 irreducible k-points): 5 s on 4 vCPUs (Intel Xeon).", "Together these used 13 vCPU-minutes."]}}